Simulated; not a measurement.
{"formula": "NiCuBi", "space_group": "P4/nmm", "property": "optical response and colour of a metal", "method": {"name": "r²SCAN", "program": "dft", "known_error": "In our tests on 21 metals, its reflectance near 633 nm missed the measured one by 4 percentage points in the median, but by 19 to 28 in copper, TiN and AuAl₂, and in an earlier test by 38 in VN."}, "notes": ["The spectrum is that of independent particles, without local fields or spin–orbit coupling. The free electrons' damping isn't calculated, but taken as 0.1 eV. The transitions between bands are smeared by 0.1 eV, and their lifetimes, which would smooth peaks and dips, are left out.", "A reflectance is a flat surface's at normal incidence, and the colour is that of its mirror reflection in daylight. They and ε are means over polarisations. The film is free-standing and has that mean ε, and the sunlight is AM1.5G. The sphere is far smaller than the wavelength, and a value for a range is a mean over photon energy.", "r²SCAN puts the filled d bands of Cu too high, so any transitions from them begin too low, in a true metal by some tenths of an eV.", "The lowest plasmon is taken as the first energy at which ε₁ rises through zero with an ε₂ under 2, or under 5 if that zero is sharp. The strongest peak of energy loss can lie far higher. Over 8 eV ε₁ often grazes zero, so the plasmon can be many eV wide, and another zero could have counted. Its energy hasn't been tested against measurement."], "values": {"unscreened_plasma_energy_of_free_electrons_eV": 5.1, "least_unscreened_plasma_energy_over_polarisations_eV": 5.02, "polarisation_of_plasmon_and_onset": "none, as they are those of the mean ε", "lowest_plasmon_eV": 14.24, "interband_onset_eV": null, "reflectance_percent": {"450 nm": 47, "550 nm": 58, "633 nm": 56, "650 nm": 55}, "permittivity_at_633_nm": {"ε1": -0.44, "ε2": 23}, "interband_ε2": {"0.5 eV": 51, "0.75 eV": 40, "1 eV": 30, "1.25 eV": 26, "1.5 eV": 23, "2 eV": 23, "3 eV": 13, "5 eV": 7.3}, "plasmonic_quality_−ε1/ε2_at_633_nm": 0.02, "colour_CIELAB": {"L*": 80, "a*": -3, "b*": 8, "C*": 9}, "sunlight_absorbed_by_an_opaque_piece_percent": 40, "daylight_through_a_10_nm_film_percent": 23, "width_of_hyperbolic_range_eV": 0.0, "absorption_of_a_small_sphere_in_water_um2_per_um3": {"400 to 700 nm": 16, "700 to 1350 nm": 5.6}, "mean_interband_ε2_from_800_to_2500_nm": 32}, "structure": {"origin_choice": 2, "cell": {"a": 4.044, "c": 6.129}, "sites": [["Ni", "2a", 0.75, 0.25, 0], ["Cu", "2c", 0.25, 0.25, 0.2401], ["Bi", "2c", 0.25, 0.25, 0.7047]], "relaxed_in": "r²SCAN", "starting_structure": "a calculated one from the Alexandria database"}, "ground_state": {"method": "r²SCAN", "program": "dft", "energy_above_hull_meV_per_atom": 100, "magnetic_order": "none"}, "notes_on_the_results": {"notes": ["The free electrons' plasma energy is 5.10 eV (5.0 across c and 5.3 along c). The mean ε₁ first rises through zero at 1.81 eV, but with an ε₂ of 21 that is too damped to count as a plasmon. The lowest zero that is sharp, or has little loss, is the plasmon at 14.24 eV.", "The mean ε₂ of the transitions between bands is already over 1 at 0.3 eV, the lowest energy that is looked at, so no onset is given. A clear window, in which it stays under 1 just above the plasmon, is looked for only where the plasmon lies under 5 eV.", "The absorption of a small sphere of it in water has no strong, clear peak between 0.5 and 5 eV, but rises to 72 μm² per μm³ by 5 eV. The sphere's plasmon needs ε₁ near −3.5 and a small ε₂.", "From 3.01 eV to 3.76 eV, ε₁ is negative for one polarisation and positive for another, and that is the widest of several such stretches. But to count as hyperbolic it has to be larger in size than ε₂ in both, and no such range is 0.05 eV wide. Within that stretch it comes nearest at 3.13 eV, where ε is −1.2 + 13i across c and 1.2 + 12i along c."]}, "run_times": {"this_property": ["r²SCAN single point with independent-particle optics (6 atoms, 576 k-points, 95 bands, k·p interpolation between the k-points): 93 s on 4 vCPUs (Intel Xeon)."]}}